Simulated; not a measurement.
{"formula": "Ag3Au8Al2", "space_group": "P2/m", "property": "plasma frequency and Fermi velocity", "method": {"name": "r²SCAN", "program": "The DFT code and BoltzTraP2 26.3.1", "known_error": "In our tests on 28 metals, its plasma frequencies missed the measured ones by 13% in the median and were mostly too high, most of all in the magnets Fe and FeSn, at 1.7 and 2.6 times the measured."}, "notes": ["BoltzTraP2 interpolated the bands from 13719 irreducible k-points. The sums over the Fermi surface are at 300 K, without spin–orbit coupling. The plasma frequency is Drude's, unscreened. All electrons are taken to have one mean free path λ, which isn't calculated. Correlations that make electrons heavier are left out."], "structure": {"cell": {"a": 7.524, "b": 4.239, "c": 8.397, "beta": 116.45}, "sites": [["Ag", "1a", 0, 0, 0], ["Ag", "2n", 0.2943, 0.5, 0.9995], ["Au", "2m", 0.1355, 0, 0.7382], ["Au", "2m", 0.3978, 0, 0.2599], ["Au", "2n", 0.137, 0.5, 0.2729], ["Au", "2n", 0.3369, 0.5, 0.6739], ["Al", "2m", 0.2388, 0, 0.4755]], "relaxed_in": "r²SCAN", "starting_structure": "a calculated one from the Alexandria database"}, "values": {"plasma_frequency_eV": 6.43, "rms_fermi_velocity_1e5_m_per_s": 9.72, "resistivity_times_mean_free_path_1e-16_ohm_m2": 12.6, "lowest_plasma_frequency_eV": 5.69, "highest_plasma_frequency_eV": 7.4, "resistivity_times_mean_free_path_along_best_axis_1e-16_ohm_m2": 9.72, "resistivity_times_mean_free_path_along_worst_axis_1e-16_ohm_m2": 15.6}, "ground_state": {"method": "r²SCAN", "program": "dft", "energy_above_hull_meV_per_atom": 43, "magnetic_order": "none"}, "notes_on_the_results": {"notes": ["The plasma frequency is 7.40 eV along b, 6.08 along a and 5.69 normal to the ab plane, with a root mean square of 6.43. On their own k-mesh, these sums have 0.31 states per eV and atom at the Fermi level.", "The resistivity times λ is 9.72 × 10⁻¹⁶ Ω m² along b, 14.0 along a and 15.6 normal to the ab plane, with a harmonic mean of 12.6.", "The remaining notes are on the crystal's structure and ground state.", "The crystal's structure is within 0.1 Å of space group Cmmm."]}, "run_times": {"this_property": ["r²SCAN single point with band energies, 39 runs (13 atoms, 200 k-points): from 10 s (bands at 91 k-points) to 87 s (bands at 686 k-points) on 16 vCPUs, summing to 20 min.", "BoltzTraP2, band interpolation and Boltzmann transport, 4 runs (13 atoms, 8 bands): from 12 s (91 irreducible k-points) to 29 s (1,785 irreducible k-points) on 4 vCPUs (AMD EPYC), summing to 71 s.", "BoltzTraP2, band interpolation and Boltzmann transport, 2 runs (13 atoms, 8 bands): 72 s (4,976 irreducible k-points) and 10 min (13,719 irreducible k-points) on 32 vCPUs.", "Together these used 12 vCPU-hours."]}}